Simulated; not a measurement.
{"formula": "RbSm(CO3)2", "space_group": "C2/c", "property": "band gap under pressure", "method": {"name": "r²SCAN, from cells of slightly less and more volume with the shape and atoms relaxed, at 0 K", "program": "our DFT code", "known_error": "In our tests of r²SCAN on nine mostly stiff crystals without moments, the gap's dE/d ln V was on average 1.0 eV from the measured one and its dE/dP 7 meV per GPa, though a soft crystal's error per GPa can be many times that; none of those tests used our PAW files with 4f in the core."}, "notes": ["With 4f held in the core, the band edges are those of the other electrons, and the real crystal may have a 4f level between them.", "The remaining notes are on the crystal's structure and ground state.", "Sm is calculated as trivalent, with its 4f electrons held in the core, so their moment and levels are left out. Its PAW file is pslibrary's, regenerated with an added f projector that was set by agreement with VASP.", "Sm's empty 4f level may really lie below the conduction band, and narrow the gap.", "The gap in r²SCAN is usually too narrow, unless a real 4f level lies inside it."], "values": {"gap_slope_with_pressure_meV_per_GPa": 53.0, "gap_slope_with_log_volume_eV": -2.89, "least_direct_gap_slope_with_log_volume_eV": -2.89, "hydrostatic_bulk_modulus_GPa": 54.5}, "structure": {"cell": {"a": 8.803, "b": 9.589, "c": 7.154, "beta": 111.08}, "sites": [["Rb", "4e", 0, 0.1159, 0.25], ["Sm", "4e", 0, 0.5982, 0.25], ["C", "8f", 0.2279, 0.3786, 0.2531], ["O", "8f", 0.0865, 0.3829, 0.107], ["O", "8f", 0.1738, 0.2212, 0.73], ["O", "8f", 0.2407, 0.0212, 0.6198]], "relaxed_in": "r²SCAN", "starting_structure": "a calculated one from the Materials Project"}, "ground_state": {"method": "r²SCAN", "program": "our DFT code", "energy_above_hull_meV_per_atom": 0, "band_gap_eV": 4.84, "magnetic_order_without_4f_moments": "none"}, "notes_on_the_results": {"notes": ["With 2% less and more volume (steps of 0.02 in ln V), and the shape and atoms relaxed, the pressure changes by +1.14 and −1.04 GPa, which is a bulk modulus of 54.5 GPa. Each 1% of volume changes a by 0.17%, b by 0.21% and c by 0.62%, and the angles too.", "The r²SCAN gap changes by +59 meV when squeezed and by −57 meV when stretched, so dE/d ln V is −2.89 eV and dE/dP is 53.0 meV per GPa.", "The gap stays direct, so the least direct gap has nearly the same slope."]}, "run_times": {"this_property": ["Our DFT code, r²SCAN relaxation in a fixed cell, 7 runs (20 atoms, 144 k-points): from 13 s (4 steps) to 35 s (5 steps) on 16 vCPUs, summing to 2.6 min.", "Our DFT code, r²SCAN single point with band energies, 3 runs (20 atoms, bands at 56 k-points): from 9 s (36 k-points) to 16 s (45 k-points) on 16 vCPUs, summing to 35 s.", "Together these used 51 vCPU-minutes."]}}